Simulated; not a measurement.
{"formula": "Fe2Rh3Pd3", "space_group": "Pmmm", "property": "relaxed structure and formation energy", "method": {"name": "r²SCAN", "program": "dft", "known_error": "On magnetic metals in our tests, it missed measured formation enthalpies by 0.08 eV per atom and volumes by 2% on average. Its competing phases and elements may have used any of our builds. Put on one zero, their energies agreed within 0.13 meV per atom in nine of ten, but about one magnetic run in fifty ended in another state."}, "notes": ["A learned potential took the relaxation's first steps, and DFT finished it. No distortion of lower symmetry was looked for, except any that an order of spins or orbitals brings, so the crystal may be unstable against one.", "The hull is built from a list of measured and predicted phases of these elements, in the same method. Most of those were relaxed by a learned potential and then loosely by DFT, which in a few left the potential's cell as it was.", "In our tests the cohesive energies of 22 transition metals missed by 0.4 eV per atom on average, and a compound carries its elements' errors in proportion.", "The states at the Fermi level are averaged over about 0.1 eV.", "A label such as Rh1 counts that element's sites, in the structure's order.", "The formation energy is relative to ferromagnetic bcc Fe, fcc Rh and fcc Pd (ferromagnetic in r²SCAN, unlike the real metal; the moments lower that metal by about 10 meV per Pd atom).", "Our list of phases has no other structure of this formula, so none was compared.", "r²SCAN puts the magnetic metals Cr, Fe and Co too low in energy beside many of their compounds, so one that has been made can seem unstable, most of all where that element is among its competing phases. In our tests, the formation energies of CoSb, Co₂P, Zr₂Co, HfCo₂, FeGe, FeSi and Cr₃Si lay about 0.1 to 0.2 eV per atom above measured ones, but those of Pt's alloys with Cr or Fe (CrPt₃, FePt, FePt₃ and Fe₃Pt) lay about as far below.", "The calculation leaves out spin–orbit coupling, which is strong on Rh, and can change or remove the moments, and with them the order and any gap.", "r²SCAN can give a metal moments that are too large, or that the real one lacks, and can choose the wrong order."], "values": {"formation_energy_eV_per_atom": -0.086, "energy_above_hull_meV_per_atom": 59, "cohesive_energy_eV_per_atom": 4.83, "band_gap_eV": 0.0, "states_at_fermi_level_per_eV_per_atom": 0.77, "unenhanced_sommerfeld_coefficient_mJ_per_K2_per_mol_of_atoms": 1.82, "density_g_per_cm3": 11.01, "volume_Å3_per_atom": 13.94, "magnetic_order": "ferromagnetic", "kind_of_order_is_decided_in_this_method": true, "net_moment_μB_per_formula_unit": 9.62, "dimensions_of_bonding": 3, "is_polar": false, "nearest_neighbours_Å": {"Fe–Rh": 2.67, "Pd–Pd": 2.69, "Rh–Pd": 2.69}, "neighbours": {"Fe": "6 Rh (2 at 2.67, 2 at 2.69 and 2 at 2.71 Å) and 6 Pd (4 at 2.71 and 2 at 2.72 Å) [cuboctahedron]", "Rh1": "4 Fe at 2.67 Å, 4 Pd at 2.70 Å and 4 Rh at 2.71 Å [cuboctahedron]", "Rh2": "8 Pd at 2.71 Å and 4 Fe at 2.71 Å [cuboctahedron]", "Rh3": "4 Pd at 2.69 Å, 4 Fe at 2.69 Å and 4 Rh at 2.71 Å [cuboctahedron]", "Pd1": "4 Pd at 2.69 Å, 4 Rh at 2.71 Å and 4 Fe at 2.72 Å [cuboctahedron]", "Pd2": "6 Rh (2 at 2.69, 2 at 2.70 and 2 at 2.71 Å), 2 Pd at 2.69 Å and 4 Fe at 2.71 Å [cuboctahedron]"}, "shortest_distances_of_other_pairs_Å": {"Fe–Fe": 3.73}, "lowest_mixture_of_other_formulas": [{"formula": "Fe2Pd7", "space_group": "Fmmm", "share_of_atoms": 0.482, "formation_energy_eV_per_atom": -0.157, "structure_is_by_analogy": true}, {"formula": "FeRh7", "space_group": "Fm-3m", "share_of_atoms": 0.309, "formation_energy_eV_per_atom": -0.065, "structure_is_from": "Alexandria"}, {"formula": "FeRh", "space_group": "Pm-3m", "share_of_atoms": 0.208, "formation_energy_eV_per_atom": -0.235, "structure_is_from": "the Materials Project"}], "energy_above_that_mixture_meV_per_atom": 59}, "structure": {"cell": {"a": 3.814, "b": 3.861, "c": 7.574}, "sites": [["Fe", "2q", 0, 0, 0.2465], ["Rh", "1b", 0.5, 0, 0], ["Rh", "1d", 0.5, 0, 0.5], ["Rh", "1e", 0, 0.5, 0], ["Pd", "1g", 0, 0.5, 0.5], ["Pd", "2t", 0.5, 0.5, 0.2497]], "relaxed_in": "r²SCAN", "before_relaxation": {"source": "a calculated one from the Alexandria database", "space_group": "Pmmm", "cell": {"a": 3.842, "b": 3.881, "c": 7.644}, "sites": [["Fe", "2q", 0, 0, 0.2466], ["Rh", "1b", 0.5, 0, 0], ["Rh", "1d", 0.5, 0, 0.5], ["Rh", "1e", 0, 0.5, 0], ["Pd", "1g", 0, 0.5, 0.5], ["Pd", "2t", 0.5, 0.5, 0.2486]]}}, "run_times": {"relaxation_and_ground_state": ["The learned potential PET-OMat, first guess at the structure, which DFT may not use (8 atoms): 9 s on 4 vCPUs (AMD EPYC).", "r²SCAN single point, 8 runs (8 atoms): from 12 s (294 k-points, light settings) to 27 s (294 k-points, spin-polarised, light settings) on 4 vCPUs (AMD EPYC), summing to 2.8 min.", "r²SCAN single point, 17 runs (spin-polarised): from 8 s (16 atoms, 160 k-points, light settings) to 36 s (16 atoms, 392 k-points) on 16 vCPUs (AMD EPYC), summing to 4.2 min.", "r²SCAN relaxation, 3 runs (spin-polarised): from 14 s (8 atoms, 392 k-points, 4 steps) to 44 s (16 atoms, 192 k-points, 5 steps) on 16 vCPUs, summing to 89 s.", "r²SCAN single point with band energies (8 atoms, 800 k-points, bands at 304 k-points, spin-polarised): 22 s on 16 vCPUs (AMD EPYC).", "Together these used 1.8 vCPU-hours."]}}